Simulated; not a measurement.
{"material": "amorphous SiTiO₄ on monolayer WS₂", "family": "amorphous insulators on monolayer channels", "design": {"channel": "WS2", "host": "Si", "guest": "Ti", "share": 0.5, "nitrogen": 0}, "what": "one periodic stack of amorphous SiTiO₄ and monolayer WS₂, with two interfaces", "formula": "Ti20W12H8O84S24Si20", "method": "A stack is periodic, with one perfect trigonal prismatic sheet of 12 formula units between the two faces of a film of the insulator. The film was melted and quenched alone by the learned potential PET-MAD, with every mass set to 25 u, and four hydrogens on each face, which extra anions balance (two H₂O in an oxide). Restraints kept it within 21 Å, the anions apart, and each hydrogen on an anion near its face. That potential, with D3's dispersion, laid the sheet on the film and set the stack's height. Then r²SCAN+rVV10 relaxed its atoms for up to about eight steps at Γ, and r²SCAN at one other k-point lined up the sheet and the film's middle by the potentials at their atoms. The insulator's edges are medians over 6 cells of the glass alone, which PET-MAD quenched and r²SCAN relaxed. They are from PBE0 with 1/ε∞ of exact exchange, in one snapshot of PET-MAD's zero-point and 300 K vibrations. The sheet is cut from the 2H crystal, as r²SCAN+rVV10 relaxes that. Its edges are the free sheet's in HSE06, each moved as spin–orbit coupling moves r²SCAN's. The code is our DFT code, but for the crystal, the spin–orbit shifts and the glass's ε∞, which are VASP's.", "check_against_measurements": {"summary": "This method failed its check, against 20 barriers for holes by photoemission on MoS₂ and WS₂ of one or more layers. A change of insulator was 1.31 eV off (root mean square), where 0.5 was allowed and predicting no change gives 1.28. The values were 1.0 eV off, and the worst, one each of TiO₂ and ZnO, 2.5 eV. Three changes of channel on silica were 0.95 eV off, against 0.57. Six conduction edges by internal photoemission were from 0.4 eV too low to 1.4 eV too high. These figures are from before hydrogen was tethered to the anions in the melt. The channel's gap, which the barrier for electrons subtracts, is unchecked, as are the density, the permittivity and the bonds.", "properties": {}}, "caveats": ["The barriers rest on the dipoles of the film's faces, which the potential and the assumed amount of hydrogen set, and the standard errors leave that out. The potential feels no long-range field, and nothing keeps a film unpolarised. So a stack's barriers are for the film's middle, between faces whose own can differ by 2 eV. An insulator that is grown on a sheet may meet it quite differently, and its screening of the sheet's gap isn't included.", "A stack has a gap if r²SCAN gives it over 0.3 eV at its one k-point. The others are averaged in, and the mean is unsound if they are the majority.", "By our own rule, a cell is partly crystallised if its cations' strongest Bragg peak is over half a perfect crystal's. Glassy ones have 0.15 to 0.4 of it, and some lie between.", "The hybrid's gaps of these glasses can miss those of real films by about 2 eV either way. Silica's is 9.9 eV against a measured 8.9 (Afanas'ev and Stesmans, 2000).", "The quick quench leaves defects in some films, such as molecules of water, or silicon with under four anions."], "against_photoemission": "This very pair wasn't compared. In the check's SiO₂ on monolayer WS₂, the barrier for holes is 0.97 eV above one group's measured value. In the check's SiO₂ on multilayer WS₂, the insulator's conduction edge over the channel's valence edge is 0.59 eV above one group's measured value, and the barrier for holes is 0.85 eV above one group's measured value. This design may miss by another amount.", "this_stack": {"electron_barrier_ev": 0.941, "hole_barrier_ev": 3.552, "r2scan_gap_at_one_k_point_ev": 1.825}, "mean_of_all_stacks": {"electron_barrier_ev": 0.692, "hole_barrier_ev": 3.798, "percent_with_a_gap": 100.0}, "partly_crystallised": false, "strongest_bragg_peak_of_the_cations": 0.264, "closest_pair_across_without_hydrogen": {"atoms": "S–O", "angstrom": 3.08}, "hydrogens_on_no_anion": 0, "oxygens_with_two_or_more_hydrogens": 2, "silicons_with_under_four_anions": 0, "quench_ps": 13.8, "structure_from_learned_potential": {"lattice_angstrom": [[10.97, 0.0, 0.0], [-5.485, 9.5, 0.0], [0.0, 0.0, 26.299]], "sites_fractional": [["W", 0.1708, 0.649, 0.0576], ["S", 0.8376, 0.315, 0.998], ["S", 0.8378, 0.3164, 0.117], ["W", 0.3379, 0.9824, 0.0581], ["S", 0.0045, 0.6497, 0.9979], ["S", 0.0036, 0.6477, 0.1164], ["W", 0.1713, 0.1491, 0.0577], ["S", 0.8389, 0.8168, 0.9979], ["S", 0.8364, 0.8156, 0.1163], ["W", 0.3386, 0.4831, 0.0577], ["S", 0.0052, 0.1495, 0.9983], ["S", 0.0048, 0.1495, 0.117], ["W", 0.5044, 0.8155, 0.0575], ["S", 0.1711, 0.4824, 0.9989], ["S", 0.1712, 0.4824, 0.1169], ["W", 0.5038, 0.3157, 0.0574], ["S", 0.1715, 0.9815, 0.9991], ["S", 0.1712, 0.9831, 0.1171], ["W", 0.6702, 0.6495, 0.0569], ["S", 0.3369, 0.3157, 0.9982], ["S", 0.3378, 0.3167, 0.1171], ["W", 0.8377, 0.9831, 0.0574], ["S", 0.5034, 0.649, 0.9976], ["S", 0.5049, 0.6496, 0.1167], ["W", 0.6706, 0.1491, 0.0576], ["S", 0.3374, 0.8162, 0.9984], ["S", 0.3374, 0.8153, 0.1172], ["W", 0.8375, 0.482, 0.0571], ["S", 0.5034, 0.1485, 0.9983], ["S", 0.5044, 0.1501, 0.1172], ["W", 0.0044, 0.8154, 0.0577], ["S", 0.6704, 0.4823, 0.9978], ["S", 0.6712, 0.4836, 0.116], ["W", 0.0038, 0.3153, 0.0577], ["S", 0.6709, 0.9826, 0.9981], ["S", 0.671, 0.9828, 0.117], ["O", 0.3471, 0.4935, 0.3548], ["O", 0.121, 0.2442, 0.3678], ["O", 0.6054, 0.439, 0.7126], ["O", 0.9602, 0.3161, 0.3604], ["Ti", 0.5344, 0.4136, 0.5591], ["O", 0.5738, 0.9874, 0.4855], ["O", 0.061, 0.7537, 0.7356], ["O", 0.6445, 0.4211, 0.5096], ["Si", 0.0002, 0.9185, 0.5924], ["Si", 0.4798, 0.5891, 0.8392], ["Ti", 0.7983, 0.8889, 0.6883], ["O", 0.1733, 0.4359, 0.4476], ["Si", 0.475, 0.4391, 0.7406], ["Ti", 0.5568, 0.3258, 0.2864], ["O", 0.6275, 0.4022, 0.6137], ["O", 0.4873, 0.798, 0.3767], ["O", 0.992, 0.5069, 0.2795], ["O", 0.3743, 0.2703, 0.3225], ["O", 0.0344, 0.3237, 0.5364], ["O", 0.3724, 0.6475, 0.8276], ["O", 0.7085, 0.3076, 0.3066], ["O", 0.172, 0.0426, 0.7229], ["O", 0.1175, 0.1326, 0.8064], ["O", 0.1917, 0.5072, 0.7538], ["O", 0.2739, 0.8354, 0.5356], ["Ti", 0.4694, 0.8484, 0.3153], ["Ti", 0.3765, 0.0642, 0.6197], ["O", 0.3848, 0.4801, 0.7021], ["O", 0.5312, 0.0586, 0.6093], ["O", 0.8319, 0.8669, 0.5767], ["O", 0.6979, 0.2648, 0.6831], ["Ti", 0.0902, 0.7056, 0.5542], ["Ti", 0.6963, 0.1144, 0.6519], ["O", 0.8203, 0.6253, 0.4429], ["O", 0.3944, 0.4536, 0.8759], ["O", 0.5892, 0.4581, 0.3443], ["Si", 0.0544, 0.7455, 0.7975], ["O", 0.5103, 0.1333, 0.4162], ["Si", 0.4331, 0.4125, 0.3726], ["O", 0.7305, 0.775, 0.3637], ["Ti", 0.7454, 0.6159, 0.3809], ["Ti", 0.1731, 0.1394, 0.4187], ["O", 0.0103, 0.8013, 0.2093], ["O", 0.8297, 0.0725, 0.5169], ["Si", 0.5973, 0.3287, 0.6695], ["Ti", 0.1676, 0.4363, 0.3796], ["Si", 0.2169, 0.4267, 0.7067], ["O", 0.1358, 0.0475, 0.2646], ["Si", 0.682, 0.9334, 0.5081], ["O", 0.8741, 0.048, 0.3288], ["O", 0.9856, 0.5627, 0.5098], ["O", 0.5986, 0.8434, 0.5584], ["O", 0.3554, 0.7158, 0.653], ["O", 0.3174, 0.9231, 0.6787], ["Si", 0.8651, 0.2231, 0.5403], ["O", 0.1333, 0.5869, 0.3647], ["O", 0.571, 0.952, 0.6921], ["O", 0.5849, 0.5986, 0.567], ["Si", 0.7755, 0.885, 0.3152], ["O", 0.6318, 0.707, 0.8608], ["O", 0.1153, 0.8301, 0.2994], ["O", 0.918, 0.9169, 0.8556], ["Ti", 0.2909, 0.0824, 0.3016], ["O", 0.1721, 0.0848, 0.898], ["O", 0.6888, 0.8302, 0.4656], ["O", 0.8709, 0.59, 0.3456], ["O", 0.1985, 0.1046, 0.4844], ["O", 0.8109, 0.21, 0.597], ["O", 0.3564, 0.7841, 0.7502], ["Ti", 0.1308, 0.6654, 0.3049], ["O", 0.4377, 0.1473, 0.2589], ["Ti", 0.3847, 0.8393, 0.4856], ["O", 0.2473, 0.5829, 0.5644], ["O", 0.8284, 0.0573, 0.6739], ["O", 0.6538, 0.7568, 0.6502], ["O", 0.1588, 0.4525, 0.6541], ["O", 0.5472, 0.552, 0.4167], ["O", 0.9556, 0.8816, 0.6567], ["O", 0.3495, 0.3017, 0.4176], ["Ti", 0.8732, 0.4197, 0.3366], ["O", 0.4008, 0.684, 0.4719], ["Si", 0.1991, 0.1811, 0.7531], ["O", 0.3649, 0.2859, 0.7643], ["O", 0.8666, 0.8404, 0.2787], ["O", 0.4018, 0.9758, 0.3347], ["Ti", 0.2061, 0.4456, 0.5163], ["O", 0.1171, 0.3899, 0.8824], ["Si", 0.2301, 0.1734, 0.5401], ["O", 0.1362, 0.9012, 0.824], ["Ti", 0.816, 0.4792, 0.4766], ["O", 0.7796, 0.116, 0.4068], ["O", 0.8894, 0.6745, 0.8143], ["O", 0.0854, 0.0856, 0.5724], ["Si", 0.4068, 0.8449, 0.6934], ["O", 0.6335, 0.8689, 0.2882], ["O", 0.5368, 0.5519, 0.7866], ["O", 0.4331, 0.2038, 0.6662], ["Si", 0.2153, 0.5999, 0.6238], ["O", 0.3129, 0.7205, 0.2824], ["O", 0.2998, 0.349, 0.5358], ["Si", 0.9376, 0.1508, 0.3782], ["O", 0.996, 0.7957, 0.554], ["Ti", 0.6898, 0.185, 0.4392], ["O", 0.3061, 0.8708, 0.4307], ["O", 0.1699, 0.9451, 0.6162], ["O", 0.1382, 0.6629, 0.8146], ["O", 0.3747, 0.1878, 0.5651], ["O", 0.3617, 0.5168, 0.219], ["O", 0.5964, 0.4476, 0.235], ["Si", 0.2652, 0.6519, 0.7864], ["O", 0.7851, 0.2781, 0.501], ["Si", 0.0243, 0.8781, 0.2633], ["O", 0.0975, 0.6486, 0.6201], ["Ti", 0.5443, 0.7138, 0.4253], ["O", 0.7878, 0.839, 0.7563], ["O", 0.1362, 0.261, 0.7199], ["Si", 0.3686, 0.0048, 0.3934], ["O", 0.7816, 0.3728, 0.4143], ["Si", 0.087, 0.0086, 0.8465], ["Si", 0.6671, 0.7595, 0.5885], ["Ti", 0.1283, 0.891, 0.6872], ["O", 0.2406, 0.0368, 0.3791], ["Ti", 0.7887, 0.769, 0.8188], ["O", 0.9796, 0.0658, 0.4217], ["H", 0.3503, 0.5727, 0.2445], ["H", 0.9307, 0.7847, 0.1887], ["H", 0.439, 0.5041, 0.2309], ["H", 0.6166, 0.446, 0.1993], ["H", 0.2383, 0.1839, 0.8947], ["H", 0.0903, 0.4366, 0.8579], ["H", 0.116, 0.432, 0.9149], ["H", 0.2948, 0.4278, 0.8786]]}, "structure_after_r2scan": {"lattice_angstrom": [[10.97, 0.0, 0.0], [-5.485, 9.5, 0.0], [0.0, 0.0, 26.299]], "sites_fractional": [["W", 0.1865, 0.6083, 0.0563], ["S", 0.8535, 0.275, 0.9962], ["S", 0.8531, 0.2751, 0.1157], ["W", 0.3533, 0.9414, 0.0561], ["S", 0.0205, 0.6085, 0.9963], ["S", 0.0197, 0.6081, 0.1158], ["W", 0.1861, 0.1079, 0.0559], ["S", 0.8535, 0.7753, 0.9961], ["S", 0.8514, 0.7743, 0.1145], ["W", 0.3531, 0.4418, 0.0561], ["S", 0.0196, 0.1088, 0.9964], ["S", 0.0197, 0.108, 0.1158], ["W", 0.5199, 0.7749, 0.056], ["S", 0.1864, 0.4418, 0.9966], ["S", 0.1865, 0.4415, 0.1159], ["W", 0.519, 0.2743, 0.0557], ["S", 0.1868, 0.9409, 0.9966], ["S", 0.1873, 0.9423, 0.1155], ["W", 0.6853, 0.6078, 0.0553], ["S", 0.3525, 0.2748, 0.9963], ["S", 0.3529, 0.2747, 0.1157], ["W", 0.853, 0.9424, 0.0557], ["S", 0.5189, 0.6083, 0.996], ["S", 0.52, 0.6082, 0.1156], ["W", 0.6864, 0.1084, 0.0559], ["S", 0.353, 0.7745, 0.9965], ["S", 0.3535, 0.775, 0.116], ["W", 0.8537, 0.4418, 0.0558], ["S", 0.5194, 0.1078, 0.9962], ["S", 0.5199, 0.1085, 0.1157], ["W", 0.0204, 0.7749, 0.056], ["S", 0.6863, 0.4411, 0.9961], ["S", 0.6861, 0.4416, 0.1148], ["W", 0.0197, 0.2749, 0.0562], ["S", 0.6861, 0.9417, 0.9961], ["S", 0.6865, 0.942, 0.1156], ["O", 0.3615, 0.5327, 0.3638], ["O", 0.1287, 0.2728, 0.3673], ["O", 0.5937, 0.4451, 0.7133], ["O", 0.9637, 0.3415, 0.3656], ["Ti", 0.5257, 0.4187, 0.5602], ["O", 0.5619, 0.9985, 0.4856], ["O", 0.0435, 0.7514, 0.7347], ["O", 0.6358, 0.4287, 0.5103], ["Si", 0.9898, 0.9217, 0.5921], ["Si", 0.4677, 0.5936, 0.8401], ["Ti", 0.7884, 0.894, 0.689], ["O", 0.1675, 0.4433, 0.4527], ["Si", 0.4621, 0.4445, 0.7408], ["Ti", 0.5693, 0.3664, 0.2846], ["O", 0.6172, 0.4039, 0.6146], ["O", 0.4932, 0.8345, 0.3744], ["O", 0.9969, 0.5237, 0.2846], ["O", 0.3826, 0.308, 0.3225], ["O", 0.0195, 0.3243, 0.542], ["O", 0.3556, 0.6479, 0.8305], ["O", 0.7057, 0.3284, 0.3087], ["O", 0.1596, 0.0447, 0.7231], ["O", 0.1055, 0.136, 0.8063], ["O", 0.1792, 0.505, 0.756], ["O", 0.2621, 0.8385, 0.5313], ["Ti", 0.4778, 0.8824, 0.3127], ["Ti", 0.3647, 0.0676, 0.6218], ["O", 0.3722, 0.4833, 0.7013], ["O", 0.5163, 0.0563, 0.6118], ["O", 0.8214, 0.8722, 0.5772], ["O", 0.6838, 0.2672, 0.6856], ["Ti", 0.0828, 0.7143, 0.5537], ["Ti", 0.6813, 0.116, 0.6548], ["O", 0.8225, 0.6444, 0.4472], ["O", 0.3902, 0.4569, 0.8765], ["O", 0.5979, 0.4906, 0.3443], ["Si", 0.0376, 0.7447, 0.7969], ["O", 0.5061, 0.1506, 0.4163], ["Si", 0.4422, 0.4401, 0.374], ["O", 0.7314, 0.7974, 0.3638], ["Ti", 0.7504, 0.6419, 0.3845], ["Ti", 0.1793, 0.1675, 0.4191], ["O", 0.0183, 0.8081, 0.2135], ["O", 0.8145, 0.0762, 0.5184], ["Si", 0.5851, 0.3326, 0.6711], ["Ti", 0.1732, 0.4611, 0.3842], ["Si", 0.2048, 0.4299, 0.7073], ["O", 0.1417, 0.0613, 0.2638], ["Si", 0.6663, 0.9392, 0.5073], ["O", 0.8828, 0.071, 0.331], ["O", 0.9827, 0.5677, 0.5105], ["O", 0.5862, 0.8454, 0.5572], ["O", 0.3478, 0.7233, 0.6543], ["O", 0.3035, 0.9259, 0.6808], ["Si", 0.8491, 0.2256, 0.5427], ["O", 0.1462, 0.6131, 0.369], ["O", 0.5578, 0.9579, 0.6965], ["O", 0.5749, 0.603, 0.5686], ["Si", 0.7817, 0.9094, 0.3155], ["O", 0.6203, 0.7146, 0.8601], ["O", 0.1074, 0.8389, 0.305], ["O", 0.9098, 0.9224, 0.8566], ["Ti", 0.3025, 0.1234, 0.2996], ["O", 0.1705, 0.0818, 0.8966], ["O", 0.676, 0.8435, 0.4624], ["O", 0.8728, 0.6067, 0.3506], ["O", 0.2023, 0.1172, 0.4834], ["O", 0.7914, 0.2104, 0.5989], ["O", 0.3401, 0.7819, 0.7518], ["Ti", 0.137, 0.6853, 0.3083], ["O", 0.448, 0.1923, 0.256], ["Ti", 0.3722, 0.8534, 0.479], ["O", 0.2475, 0.5886, 0.5662], ["O", 0.8166, 0.0623, 0.6761], ["O", 0.642, 0.7655, 0.6504], ["O", 0.1466, 0.4602, 0.6555], ["O", 0.5587, 0.5733, 0.4193], ["O", 0.9454, 0.8855, 0.6562], ["O", 0.3565, 0.3262, 0.4185], ["Ti", 0.8702, 0.4382, 0.3391], ["O", 0.393, 0.7034, 0.465], ["Si", 0.1877, 0.1841, 0.7531], ["O", 0.3531, 0.2903, 0.7642], ["O", 0.8722, 0.863, 0.2795], ["O", 0.4056, 0.0103, 0.3307], ["Ti", 0.1903, 0.4435, 0.521], ["O", 0.1048, 0.3582, 0.8732], ["Si", 0.2242, 0.1768, 0.5404], ["O", 0.1225, 0.9026, 0.8212], ["Ti", 0.8107, 0.4924, 0.4782], ["O", 0.7758, 0.1339, 0.4065], ["O", 0.8738, 0.6768, 0.8144], ["O", 0.0774, 0.088, 0.5713], ["Si", 0.3936, 0.8485, 0.696], ["O", 0.6423, 0.8975, 0.2876], ["O", 0.5203, 0.5585, 0.7861], ["O", 0.4204, 0.2079, 0.6678], ["Si", 0.2093, 0.6075, 0.6247], ["O", 0.319, 0.7472, 0.2834], ["O", 0.2903, 0.3516, 0.5384], ["Si", 0.9415, 0.1776, 0.3797], ["O", 0.9826, 0.7986, 0.5531], ["Ti", 0.6837, 0.1979, 0.4402], ["O", 0.2961, 0.8898, 0.4243], ["O", 0.1588, 0.9449, 0.6157], ["O", 0.1201, 0.6619, 0.8146], ["O", 0.367, 0.1902, 0.5663], ["O", 0.3973, 0.5319, 0.2409], ["O", 0.6437, 0.4934, 0.2342], ["Si", 0.249, 0.6504, 0.7887], ["O", 0.7762, 0.2864, 0.5031], ["Si", 0.0282, 0.8912, 0.2653], ["O", 0.0925, 0.6569, 0.6192], ["Ti", 0.5359, 0.7283, 0.4199], ["O", 0.7823, 0.8467, 0.7565], ["O", 0.1249, 0.2632, 0.7192], ["Si", 0.3665, 0.0291, 0.3897], ["O", 0.7767, 0.3883, 0.4171], ["Si", 0.0785, 0.0113, 0.8461], ["Si", 0.6563, 0.7656, 0.5887], ["Ti", 0.1135, 0.8913, 0.6878], ["O", 0.243, 0.0679, 0.3758], ["Ti", 0.7788, 0.7765, 0.8198], ["O", 0.9869, 0.1035, 0.4257], ["H", 0.3654, 0.5985, 0.2472], ["H", 0.9403, 0.7829, 0.1906], ["H", 0.4951, 0.5883, 0.2317], ["H", 0.6556, 0.4759, 0.1988], ["H", 0.2343, 0.1818, 0.896], ["H", 0.0658, 0.3367, 0.8393], ["H", 0.0806, 0.4251, 0.8868], ["H", 0.2884, 0.4201, 0.8788]]}, "definitions": "The barrier for holes is the channel's valence edge less the insulator's, and that for electrons is the insulator's conduction edge less the channel's. By our own rule, the glass's valence edge passes over one filled level for every 20 anions, which in oxides usually puts it 0.2 to 0.7 eV under the highest, and with nitrogen can put it further. Its conduction edge passes over up to as many empty levels that are spread over fewer than ten atoms.", "run_times": ["r²SCAN and HSE06 on the channel in our DFT code, 2 runs (3 to 12 atoms): 22 to 28 s each on 16 vCPUs (AMD EPYC, Intel Xeon).", "melt, quench and vibrations of the glass with PET-MAD, 6 runs (108 atoms): 1,523 to 1,794 s each on 4 vCPUs (AMD EPYC).", "r²SCAN relaxation of the glass in our DFT code, 6 runs (108 atoms): 120 to 545 s each on 16 vCPUs (AMD EPYC, Intel Xeon).", "levels of the glass in our DFT code, once with HSE06 and twice with dielectric-dependent PBE0, 6 runs (108 atoms): 301 to 599 s each on 16 vCPUs (AMD EPYC, Intel Xeon).", "melt and quench of the film with PET-MAD, 16 runs (132 atoms): 2,053 to 3,005 s each on 4 vCPUs (AMD EPYC).", "relaxation of the sheet on the film with PET-MAD and D3, 16 runs (168 atoms): 246 to 609 s each on 4 vCPUs (AMD EPYC, Intel Xeon).", "r²SCAN+rVV10 relaxation of the stack in our DFT code, 16 runs (168 atoms): 70 to 184 s each on 16 vCPUs (AMD EPYC, Intel Xeon)."]}